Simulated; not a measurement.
{"formula": "CaCoNb2N4", "space_group": "Cmcm", "property": "relaxed structure and formation energy", "method": {"name": "r²SCAN", "program": "dft", "known_error": "On magnetic metals in our tests, it missed measured formation enthalpies by 0.08 eV per atom and volumes by 2% on average. Its competing phases and elements may have used any of our builds. Put on one zero, their energies agreed within 0.13 meV per atom in nine of ten, but about one magnetic run in fifty ended in another state."}, "notes": ["A learned potential took the relaxation's first steps, and DFT finished it. No distortion of lower symmetry was looked for, except any that an order of spins or orbitals brings, so the crystal may be unstable against one.", "The hull is built from a list of measured and predicted phases of these elements, in the same method. Most of those were relaxed by a learned potential and then loosely by DFT, which in a few left the potential's cell as it was.", "In our tests the cohesive energies of 22 transition metals missed by 0.4 eV per atom on average, and a compound carries its elements' errors in proportion.", "A label such as N1 counts that element's sites, in the structure's order.", "Our list of phases has no other structure of this formula, so none was compared.", "r²SCAN can give a metal moments that are too large, or that the real one lacks, and can choose the wrong order.", "r²SCAN puts the magnetic metals Cr, Fe and Co too low in energy beside many of their compounds, so this crystal's energy above the hull may be too high."], "caution": "Some of these results are doubtful; see the notes after them.", "structure": {"cell": {"a": 3.127, "b": 10.634, "c": 10.786}, "sites": [["Ca", "4c", 0, 0.1071, 0.25], ["Co", "4c", 0, 0.8396, 0.25], ["Nb", "8f", 0, 0.3691, 0.0521], ["N", "4a", 0, 0, 0], ["N", "4c", 0, 0.4408, 0.25], ["N", "8f", 0, 0.2713, 0.6093]], "relaxed_in": "r²SCAN", "before_relaxation": {"source": "a calculated one from the Alexandria database", "space_group": "Cmcm", "cell": {"a": 3.125, "b": 10.724, "c": 10.861}, "sites": [["Ca", "4c", 0, 0.1069, 0.25], ["Co", "4c", 0, 0.8407, 0.25], ["Nb", "8f", 0, 0.3686, 0.0532], ["N", "4a", 0, 0, 0], ["N", "4c", 0, 0.4394, 0.25], ["N", "8f", 0, 0.2712, 0.6119]]}}, "values": {"formation_energy_eV_per_atom": -1.048, "energy_above_hull_meV_per_atom": 46, "cohesive_energy_eV_per_atom": 5.9, "band_gap_eV": 0.0, "states_at_fermi_level_per_eV_per_atom": 0.1, "unenhanced_sommerfeld_coefficient_mJ_per_K2_per_mol_of_atoms": 0.25, "density_g_per_cm3": 6.31, "volume_Å3_per_atom": 11.21, "magnetic_order": "antiferromagnetic", "kind_of_order_is_decided_in_this_method": true, "net_moment_μB_per_formula_unit": 0.0, "dimensions_of_bonding": 3, "is_polar": false, "nearest_neighbours_Å": {"Co–N": 1.9, "Nb–N": 2.03, "Ca–N": 2.36}, "neighbours": {"Ca": "8 N (2 at 2.36, 4 at 2.53 and 2 at 2.93 Å) and 3 Co (1 at 2.84 and 2 at 2.93 Å)", "Co": "4 N (2 at 1.90 and 2 at 1.92 Å) and 4 Nb at 2.66 Å [CoN₄ tetrahedron, angles 104 to 111°]", "Nb": "6 N at 2.03 to 2.27 Å, 2 Co at 2.66 Å and 5 Nb (1 at 3.00, 2 at 3.13 and 2 at 3.18 Å) [NbN₆ octahedron, uneven bonds, angles 84 to 96°]", "N1": "4 Nb at 2.17 Å and 2 Ca at 2.93 Å", "N2": "2 Co at 1.90 Å (111° apart), 2 Nb at 2.27 Å and 2 Ca at 2.36 Å", "N3": "1 Co at 1.92 Å, 3 Nb (1 at 2.03 and 2 at 2.25 Å) and 2 Ca at 2.53 Å"}, "shortest_distances_of_other_pairs_Å": {"Ca–Ca": 3.13, "Co–Co": 3.13, "Ca–Nb": 3.51}, "lowest_mixture_of_other_formulas": [{"formula": "CaNb2N4", "space_group": "Cmcm", "share_of_atoms": 0.875, "formation_energy_eV_per_atom": -1.25, "structure_is_by_analogy": true}, {"formula": "Co", "share_of_atoms": 0.125}], "energy_above_that_mixture_meV_per_atom": 46}, "notes_on_the_results": {"notes": ["The states at the Fermi level are averaged over about 0.1 eV. Its bands overlap so little that this average may be what gives it most of them, so they and the Sommerfeld coefficient are only rough.", "Through its 8 N, Ca shares faces with 2 Ca, edges with 3 Co and 10 Nb, and corners with 2 Ca, 2 Co and 4 Nb. Through its 4 N, Co shares edges with 3 Ca and 4 Nb, and corners with 2 Ca, 2 Co (Co–N–Co 111°) and 2 Nb. Through its 6 N, Nb shares edges with 5 Ca, 2 Co and 5 Nb, and corners with 2 Ca, 1 Co and 3 Nb (Nb–N–Nb 141 to 180°).", "The formation energy is relative to fcc Ca, ferromagnetic fcc Co (lower in r²SCAN than its usual form), bcc Nb and N₂ molecules.", "It has no gap, as the valence and conduction bands overlap, by at least 0.16 eV.", "Its bands, in r²SCAN, touch or overlap only slightly, and that functional can close a real gap."]}, "run_times": {"relaxation_and_ground_state": ["The learned potential PET-OMat, first guess at the structure, which DFT may not use (16 atoms): 9 s on 4 vCPUs (AMD EPYC).", "r²SCAN single point, 2 runs (16 atoms): 16 s (192 k-points, light settings) and 19 s (80 k-points, spin-polarised) on 4 vCPUs (AMD EPYC).", "r²SCAN single point, 18 runs (spin-polarised): from 12 s (16 atoms, 192 k-points, light settings) to 70 s (64 atoms, 48 k-points, light settings) on 16 vCPUs (AMD EPYC), summing to 8.9 min.", "r²SCAN relaxation, 4 runs: from 14 s (16 atoms, 240 k-points, 7 steps) to 7.3 min (64 atoms, 72 k-points, spin-polarised, 11 steps) on 16 vCPUs (AMD EPYC), summing to 8.6 min.", "r²SCAN single point with band energies, 4 runs (16 atoms, 576 k-points, spin-polarised): from 36 s (bands at 27 k-points) to 1.8 min (bands at 738 k-points) on 16 vCPUs (AMD EPYC), summing to 4.6 min.", "Together these used 5.9 vCPU-hours."]}}